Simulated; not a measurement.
{"formula": "TlAcI", "space_group": "R-3m", "property": "relaxed structure and formation energy", "method": {"name": "r²SCAN+rVV10", "program": "our DFT code", "known_error": "On layered crystals in our tests, it missed measured formation enthalpies by 0.08 eV per atom and volumes by 1.9% on average."}, "notes": ["A learned potential took the relaxation's first steps, and DFT finished it. No distortion of lower symmetry was looked for, except any that an order of spins or orbitals brings, so the crystal may be unstable against one.", "The values with spin–orbit coupling rest on a further run, with no atom moved. All the others leave it out. In our tests on six compounds, our DFT code and VASP differed by 0.01 eV per atom on average in the coupling's effect on the formation energy.", "The hull is built from a list of measured and predicted phases of these elements, in the same method. Most of those were relaxed by a learned potential and then loosely by DFT, which in a few left the potential's cell as it was.", "Without spin–orbit coupling, which lowers free atoms of Tl, Pb, Bi and Po, the cohesive energy is too high.", "The formation energy is relative to hcp Tl, fcc Ac and solid I₂.", "Our list of phases has no other structure of this formula, so none was compared.", "Actinium has no stable isotope, so this crystal is radioactive.", "Without spin–orbit coupling, the gap in r²SCAN+rVV10 of a halide of Tl or Pb is typically about 10% too narrow.", "With spin–orbit coupling a gap in r²SCAN+rVV10 is usually too narrow, so it needn't be nearer the real one than the gap without."], "caution": "Some of these results are doubtful; see the notes after them.", "values": {"formation_energy_eV_per_atom": -1.114, "energy_above_hull_meV_per_atom": 0, "cohesive_energy_eV_per_atom": 3.66, "band_gap_eV": 0.5, "gap_is_direct": false, "least_direct_gap_eV": 0.57, "density_g_per_cm3": 7.8, "volume_Å3_per_atom": 39.59, "magnetic_order": "none", "formation_energy_with_spin_orbit_eV_per_atom": -1.136, "band_gap_with_spin_orbit_eV": 0.37, "least_direct_gap_with_spin_orbit_eV": 0.41, "dimensions_of_bonding": 2, "is_polar": false, "nearest_neighbours_Å": {"Tl–Tl": 2.98, "Tl–Ac": 3.28, "Ac–I": 3.43}, "neighbours": {"Tl": "3 Tl at 2.98 Å and 3 Ac at 3.28 Å", "Ac": "3 Tl at 3.28 Å and 3 I at 3.43 Å", "I": "3 Ac at 3.43 Å [IAc₃ trigonal pyramid]"}, "lowest_mixture_of_other_formulas": [{"formula": "AcI3", "space_group": "P6_3/m", "share_of_atoms": 0.444, "formation_energy_eV_per_atom": -1.845, "structure_is_by_analogy": true}, {"formula": "Ac3Tl5", "space_group": "Cmcm", "share_of_atoms": 0.444, "formation_energy_eV_per_atom": -0.523, "structure_is_by_analogy": true}, {"formula": "AcTl", "space_group": "Cmcm", "share_of_atoms": 0.111, "formation_energy_eV_per_atom": -0.51, "structure_is_by_analogy": true}], "energy_above_that_mixture_meV_per_atom": -5}, "structure": {"cell": {"a": 4.817, "c": 35.47}, "sites": [["Tl", "6c", 0, 0, 0.1515], ["Ac", "6c", 0, 0, 0.4357], ["I", "6c", 0, 0, 0.2877]], "relaxed_in": "r²SCAN+rVV10", "before_relaxation": {"source": "a calculated one from the Alexandria database", "space_group": "R-3m", "cell": {"a": 4.892, "c": 37.093}, "sites": [["Tl", "6c", 0, 0, 0.1516], ["Ac", "6c", 0, 0, 0.4385], ["I", "6c", 0, 0, 0.2818]]}}, "notes_on_the_results": {"notes": ["With a gap as narrow as this crystal's, r²SCAN+rVV10 can put the wrong valley lowest, as it does in Ge.", "Through its 3 I, Ac shares corners with 6 Ac (Ac–I–Ac 89°). That count leaves out Tl.", "The strongest bonds, judged by their lengths, form layers, and the shortest contact between those is I–I at 4.27 Å.", "No moments survive from a start with parallel spins.", "The band gap is indirect, from the zone-boundary point k = (0, 0, 1.5) to the zone-boundary point k = (0, 0.5, 1). The least direct gap lies at the zone-boundary point k = (0, 0, 1.5). Here k is in the reciprocal axes of the conventional cell.", "Spin–orbit coupling changes the gap by at most a third, and on average narrows the direct gaps by under a third of the least one, so the bands are taken not to be inverted by it."]}, "run_times": {"relaxation_and_ground_state": ["The learned potential PET-MAD, first guess at the structure, which DFT may not use (6 atoms): 10 s on 4 vCPUs (AMD EPYC).", "Our DFT code, r²SCAN+rVV10 single point, 3 runs (6 atoms): from 21 s (50 k-points) to 43 s (49 k-points, spin-polarised) on 4 vCPUs (Intel Xeon), summing to 97 s.", "Our DFT code, r²SCAN+rVV10 relaxation (6 atoms, 100 k-points, 11 steps): 3.8 min on 4 vCPUs (Intel Xeon).", "Our DFT code, r²SCAN+rVV10 relaxation (6 atoms, 200 k-points, 2 steps): 18 s on 16 vCPUs (AMD EPYC).", "Our DFT code, r²SCAN+rVV10 single point with band energies, 2 runs (6 atoms, 100 k-points): 33 s (bands at 26 k-points) and 43 s (bands at 80 k-points) on 4 vCPUs (Intel Xeon).", "Our DFT code, r²SCAN+rVV10+SOC single point with band energies, 2 runs (6 atoms, 50 k-points): 26 s (bands at 8 k-points) and 1.9 min (with a search for the band edges over many further k-points) on 16 vCPUs (AMD EPYC).", "Together these used 69 vCPU-minutes."]}}